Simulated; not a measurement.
{"formula": "Sr8Co3N8", "space_group": "C2/m", "property": "altermagnetism and spin splitting", "method": {"name": "r²SCAN", "program": "dft", "known_error": "Its classing of a given order agreed with a second analysis for all 137 antiferromagnets in our tests, so it is as sure as the calculated order and structure."}, "notes": ["These values belong to the calculated collinear order, which may well not be the real one, and another order would have others.", "The remaining notes are on the crystal's structure and ground state.", "r²SCAN can choose the wrong magnetic order, or give one to a crystal that really has none."], "caution": "The crystal's structure or ground state is in some doubt; see the notes after the results.", "values": {"is_altermagnet": false, "largest_spin_moment_within_a_sphere_μB": 2.12}, "structure": {"cell": {"a": 18.733, "b": 5.272, "c": 7.509, "beta": 105.66}, "sites": [["Sr", "4i", 0.0958, 0, 0.4567], ["Sr", "4i", 0.171, 0, 0.9786], ["Sr", "4i", 0.2998, 0, 0.6847], ["Sr", "4i", 0.4668, 0, 0.2394], ["Co", "2a", 0, 0, 0], ["Co", "4i", 0.3124, 0, 0.2948], ["N", "4i", 0.0263, 0, 0.79], ["N", "4i", 0.221, 0, 0.3333], ["N", "4i", 0.3214, 0, 0.064], ["N", "4i", 0.3945, 0, 0.4917]], "relaxed_in": "r²SCAN", "starting_structure": "a calculated one from the Materials Project"}, "ground_state": {"method": "r²SCAN", "program": "dft", "energy_above_hull_meV_per_atom": 0, "magnetic_order": "antiferromagnetic"}, "notes_on_the_results": {"notes": ["In the calculated order, spins are opposed in half of the Co2–Co2 pairs at 5.08 Å and in half at 5.14 Å. An element's sites are numbered as they come in the structure. The real crystal's pattern can be another.", "It isn't an altermagnet, since a translation takes one spin's atoms to the other's, which makes the two spins' bands the same at every k-point. None of the orders that were searched is one.", "The remaining notes are on the crystal's structure and ground state.", "Calculated moments can open a gap as narrow as this crystal's in one that is really a metal, as r²SCAN's do in TaSe₂, though a real gap may also be wider."]}}